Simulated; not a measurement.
{"formula": "NaLuPo2", "space_group": "R-3m", "property": "orbital make-up of the electronic states", "method": {"name": "r²SCAN+rVV10, with Löwdin's projections of the states", "program": "our DFT code", "known_error": "In our tests on 61 crystals, our DFT code and VASP agreed within 0.05 eV on a centre and 1 point on a share nine times in ten, but another choice of orbitals often changes a share by 10 to 60% of itself, and typically moves a centre by 0.1 eV, or by 0.3 for an early metal's d and 0.7 for a metal's p."}, "notes": ["Our DFT code projects the states on free atoms' orbitals, made orthogonal by Löwdin's method, and our own script averages over energy, so counts and shares are approximate.", "A shell's centre is the mean energy of the middle 80% of its filled states, over all its element's atoms, and its marks are the means around their 10% and 90% points. Its count includes its share of the bonds, so a formally empty shell has one too.", "Energies are from the valence-band top, and states are counted down to −12 eV, or −17 for Lu 5d and Po 6p. A shell may have gaps between its marks, so its centre is a mean and needn't be a level. Weight in a distant band can pull a mark far out, and the centre too.", "The shares of the highest filled and the lowest empty state are means over any states that are degenerate with them. Those within 0.3 eV can differ, since a flatter band nearby can outweigh that state.", "The rest of the states lies in shells that aren't named, such as most elements' outer s, or in no orbital, as between the atoms. Most metals' empty p shells aren't projected on, so their neighbours' counts and shares take in part of that weight.", "The d shell of Lu is wide enough to take in part of the neighbours' states, so its weight in the filled states can be too high.", "r²SCAN puts Lu's filled 4f levels too high, so their centre is too shallow.", "These states are calculated without spin–orbit coupling, which would split Lu 4f and Po 6p, and could mix or swap the make-up of the band edges.", "The remaining notes are on the crystal's structure and ground state.", "Nearly all the compounds of Po from which the hull is built are copies of like elements' compounds, so a missing competing phase is likelier than usual.", "Without spin–orbit coupling, the gap in r²SCAN+rVV10 of a compound of Pb, Bi or Po can be far wider than the real one, as it is in PbTe and Bi₂Te₃.", "With spin–orbit coupling a gap in r²SCAN+rVV10 is usually too narrow, so it needn't be nearer the real one than the gap without."], "values": {"filled_shells": {"Lu 5d": {"electrons_per_atom": 1.8, "centre_eV": -2.86, "lower_mark_eV": -10.6, "upper_mark_eV": -1.3}, "Lu 4f": {"electrons_per_atom": 14.0, "centre_eV": -5.48, "lower_mark_eV": -5.5, "upper_mark_eV": -5.5}, "Po 6p": {"electrons_per_atom": 4.8, "centre_eV": -2.13, "lower_mark_eV": -3.6, "upper_mark_eV": -1.0}}, "shares_within_0.3_eV_of_the_valence_band_top_percent": {"Po 6p": 95, "Lu 5d": 4, "the rest": 1}, "shares_within_0.3_eV_of_the_conduction_band_bottom_percent": {"Lu 5d": 81, "Po 6p": 7, "the rest": 12}, "shares_of_the_highest_filled_state_percent": {"Po 6p": 98, "the rest": 1}, "shares_of_the_lowest_empty_state_percent": {"Lu 5d": 83, "Po 6p": 6, "the rest": 11}}, "structure": {"cell": {"a": 4.433, "c": 22.802}, "sites": [["Na", "3a", 0, 0, 0], ["Lu", "3b", 0, 0, 0.5], ["Po", "6c", 0, 0, 0.2444]], "relaxed_in": "r²SCAN+rVV10", "starting_structure": "a guess, made by putting other elements into another crystal's structure, with its cell estimated from like compounds, by learned potentials and a fit to DFT's volumes"}, "ground_state": {"method": "r²SCAN+rVV10", "program": "our DFT code", "energy_above_hull_meV_per_atom": 0, "magnetic_order": "none"}, "run_times": {"this_property": ["Our DFT code, r²SCAN+rVV10 single point with density of states (4 atoms, 7×7×7 k-mesh, 15×15×15 k-mesh for the density of states): 17 s on 16 vCPUs (Intel Xeon)."]}}